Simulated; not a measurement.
{"formula": "Mg4GaSn3", "space_group": "Pmm2", "property": "optical response and colour of a metal", "method": {"name": "r²SCAN", "program": "dft", "known_error": "In our tests on 21 metals, its reflectance near 633 nm missed the measured one by 4 percentage points in the median, but by 19 to 28 in copper, TiN and AuAl₂, and in an earlier test by 38 in VN."}, "notes": ["The spectrum is that of independent particles, without local fields or spin–orbit coupling. The free electrons' damping isn't calculated, but taken as 0.1 eV. The transitions between bands are smeared by 0.1 eV, and their lifetimes, which would smooth peaks and dips, are left out.", "A reflectance is a flat surface's at normal incidence, and the colour is that of its mirror reflection in daylight. They and ε are means over polarisations. The film is free-standing and has that mean ε, and the sunlight is AM1.5G. The sphere is far smaller than the wavelength, and a value for a range is a mean over photon energy.", "The lowest plasmon is taken as the first energy at which ε₁ rises through zero with an ε₂ under 2, or under 5 if that zero is sharp. The strongest peak of energy loss can lie far higher. Over 8 eV ε₁ often grazes zero, so the plasmon can be many eV wide, and another zero could have counted. Its energy hasn't been tested against measurement.", "The remaining notes are on the crystal's structure and ground state.", "r²SCAN puts grey tin, the reference for Sn, about 0.1 eV per atom too far below white tin, the metal (against the real difference in Mehl et al., arXiv:2010.07168). So a metal's formation energy can be about 0.1 eV too high for each Sn atom, as our fit to measured intermetallics also finds, with a wide scatter. That changes its energy above the hull only where elemental Sn is a competing phase."], "structure": {"cell": {"a": 4.275, "b": 4.37, "c": 10.201}, "sites": [["Mg", "1a", 0, 0, 0], ["Mg", "1b", 0, 0.5, 0.4695], ["Mg", "1c", 0.5, 0, 0.735], ["Mg", "1d", 0.5, 0.5, 0.2397], ["Ga", "1a", 0, 0, 0.2682], ["Sn", "1b", 0, 0.5, 0.7578], ["Sn", "1c", 0.5, 0, 0.4489], ["Sn", "1d", 0.5, 0.5, 0.9582]], "relaxed_in": "r²SCAN", "starting_structure": "a guess, made by putting other elements into a known structure and scaling its cell"}, "values": {"unscreened_plasma_energy_of_free_electrons_eV": 4.96, "least_unscreened_plasma_energy_over_polarisations_eV": 4.58, "polarisation_of_plasmon_and_onset": "along b", "lowest_plasmon_eV": 13.03, "interband_onset_eV": null, "reflectance_percent": {"450 nm": 70, "550 nm": 64, "633 nm": 58, "650 nm": 57}, "permittivity_at_633_nm": {"ε1": 7.6, "ε2": 32}, "interband_ε2": {"0.5 eV": 29, "0.75 eV": 18, "1 eV": 14, "1.25 eV": 18, "1.5 eV": 29, "2 eV": 31, "3 eV": 20, "5 eV": 3.7}, "colour_CIELAB": {"L*": 84, "a*": -2, "b*": -5, "C*": 6}, "sunlight_absorbed_by_an_opaque_piece_percent": 38, "daylight_through_a_10_nm_film_percent": 11, "width_of_hyperbolic_range_eV": 0.0, "absorption_of_a_small_sphere_in_water_um2_per_um3": {"400 to 700 nm": 7.7, "700 to 1350 nm": 5.2}, "mean_interband_ε2_from_800_to_2500_nm": 19}, "ground_state": {"method": "r²SCAN", "program": "dft", "energy_above_hull_meV_per_atom": 130, "magnetic_order": "none"}, "notes_on_the_results": {"notes": ["The free electrons' plasma energy is 4.96 eV (4.6 along a, 5.6 along b and 4.7 along c). The plasmon is given for light polarised along b, where the crystal conducts best. That polarisation's ε₁ first rises through zero at 1.29 eV, but with an ε₂ of 8.6 that is too damped to count as a plasmon. The lowest zero that is sharp, or has little loss, is the plasmon at 13.03 eV.", "Up to 8 eV, the mean ε₂ of the transitions between bands has a local peak of 40 at 2.3 eV. For light polarised along b, the ε₂ of the transitions between bands is already over 1 at 0.3 eV, the lowest energy that is looked at, so no onset is given. A clear window, in which it stays under 1 just above the plasmon, is looked for only where the plasmon lies under 5 eV.", "At 633 nm, by axis, ε is 5.0 + 42i along a, 18 + 17i along b and 0.19 + 36i along c. Depending on the polarisation, it reflects 63% along a, 47% along b and 62% along c, a contrast of 16 points.", "Between 0.5 and 5 eV, a small sphere of it in water absorbs with its most prominent peak at 1.22 eV, where its cross-section for each volume is 7.4 μm² per μm³ and ε is −3.6 + 8.2i for the polarisation that absorbs most. By 5 eV that cross-section has risen further, to 77. The sphere's plasmon needs ε₁ near −3.5 and a small ε₂.", "From 0.87 eV to 1.29 eV, ε₁ is negative for one polarisation and positive for another, and that is the widest of several such stretches. But to count as hyperbolic it has to be larger in size than ε₂ in both, and no such range is 0.05 eV wide. Within that stretch it comes nearest at 1.15 eV, where ε is 19 + 20i along a, −7.6 + 8.1i along b and 9.5 + 21i along c."]}, "run_times": {"this_property": ["r²SCAN single point with independent-particle optics (8 atoms, 294 k-points, 147-point k-mesh for the optics, 106 bands, k·p interpolation between the k-points): 97 s on 4 vCPUs (AMD EPYC)."]}}